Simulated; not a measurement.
{"formula": "SnNb2O6", "space_group": "C2/c", "property": "core-level binding energy in X-ray photoemission", "of": {"line": "Nb 3d5/2"}, "method": {"name": "HSE06 without the valence electrons' spin–orbit coupling, with a core electron taken out of one atom in a supercell of 72 atoms, and the valence electrons relaxed (ΔSCF)", "program": "dft", "known_error": "In our tests without moments, this calculation in HSE06 put 15 measured lines of elements past Ti too low by 0.4 to 2.8 eV, so only differences between one element's crystals should be set against measurements."}, "notes": ["The hole leaves the supercell charged. The DFT code adds 0.34 eV for its periodic images, with the electrons' permittivity of 5.6 to 7.0 that it gives in r²SCAN.", "Counted from the valence band's top, an energy tells as much of that top as of the atom's charge, and a spectrum that is counted from the Fermi level would lie higher.", "The energies are the calculation's own, with no measured line to set their scale. In the supercell, the DFT code's search for a lower state of the electrons was off. Satellites, vibrations and surfaces are left out.", "The remaining notes are on the crystal's structure and ground state.", "The gap in r²SCAN is typically 20 to 30% too narrow, by our tests."], "structure": {"cell": {"a": 17.168, "b": 4.892, "c": 5.586, "beta": 91.39}, "sites": [["Sn", "4e", 0, 0.2273, 0.25], ["Nb", "8f", 0.1699, 0.2407, 0.6749], ["O", "8f", 0.0729, 0.0804, 0.5929], ["O", "8f", 0.1435, 0.4602, 0.9269], ["O", "8f", 0.2191, 0.0609, 0.3508]], "relaxed_in": "r²SCAN", "starting_structure": "a measured one from the Crystallography Open Database"}, "values": {"binding_energy_from_the_valence_band_top_eV": 204.58, "counted_from": "the valence band's top"}, "ground_state": {"method": "r²SCAN", "program": "dft", "energy_above_hull_meV_per_atom": 0, "magnetic_order": "none"}, "notes_on_the_results": {"notes": ["The same calculation in plain r²SCAN gives 205.92 eV. Part of that difference is the core's own, and alike in all of the element's crystals."]}, "run_times": {"this_property": ["HSE06 single point (18 atoms, 32 k-points): 2.4 min on 16 vCPUs (AMD EPYC).", "r²SCAN DFPT permittivity and Born charges with their ground state (18 atoms, 100 k-points, 768-point k-mesh for the field's response in a reduced basis): 5.5 min on 16 vCPUs (AMD EPYC).", "pydefect, image-charge correction: 2 s on 4 vCPUs (Intel Xeon).", "HSE06 ΔSCF core-level binding energy from a ground state and a spin-polarised core-hole run (72 atoms, 8 k-points): 64 min on 32 vCPUs (AMD EPYC).", "r²SCAN single point (18 atoms, 32 k-points): 5 s on 4 vCPUs (AMD EPYC).", "r²SCAN ΔSCF core-level binding energy from a ground state and a spin-polarised core-hole run (72 atoms, 8 k-points): 1.8 min on 16 vCPUs (AMD EPYC).", "Together these used 37 vCPU-hours."]}}